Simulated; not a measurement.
{"formula": "FeCl2·2H2O", "space_group": "C2/m", "property": "surface energy and band edges", "of": {"face": "(1 1 0)", "termination": "H, with ClO at 0.83 Å beneath it as cut"}, "method": {"name": "r²SCAN+U+rVV10 (U = 2.5 eV on Fe) on a slab", "program": "dft", "known_error": "Magnets with a gap are untested, and on ten faces of other crystals ionisation energies were on average 0.8 eV too low in r²SCAN and 0.4 eV off in HSE06, and up to 1.7 and 1.1 too low. No slab in those tests had a U."}, "notes": ["The slab was started in the crystal's magnetic order, and no other was tried at the face.", "Layers, chains or molecules can stay where the learned potential left them, with forces under the limit, so the outer atoms' moves are unsure.", "The moments are sizes, for each element's outermost atoms, however deep those lie. Each is within a sphere whose radius is about 0.4 of its atom's shortest bond, so a change in that bond at the face changes the value by that alone.", "The cut breaks only long contacts, 10.0 H–Cl (2.18 Å) per nm², for the two new faces together.", "In the slab's middle, the orbitals that have a U started from the crystal's own filling. Near its faces they went on from a thinner slab's, which had started from that too. The free atoms were slightly shaken. The outer ions' other fillings weren't searched, and one may lie lower.", "The slab is bare and stoichiometric. A learned potential (PET-OMat) chose its cut and starting positions, from which r²SCAN+U+rVV10 relaxed it, with its middle held. A reconstruction may have been missed.", "The remaining notes are on the crystal's structure and ground state.", "In our tests on oxides, the gap in r²SCAN with a U missed measured ones by 0.5 eV on average, and was about as often too wide as too narrow.", "r²SCAN+U+rVV10 can choose the wrong magnetic order, or give one to a crystal that really has none."], "values": {"surface_energy_J_per_m2": 0.23, "ionisation_energy_eV": 5.98, "electron_affinity_eV": 2.61, "gap_at_face_eV": 3.37, "tensile_surface_stress_averaged_over_directions_N_per_m": 0.3, "outer_atoms_move_out_from_slab_middle_A": {"H": -0.28}, "moment_within_spheres_of_topmost_atoms_μB": {"Fe": 3.44}, "their_moment_within_spheres_in_the_crystal_μB": {"Fe": 3.44}}, "structure": {"cell": {"a": 7.184, "b": 8.418, "c": 3.634, "beta": 97.61}, "sites": [["Fe", "2a", 0, 0, 0], ["O", "4g", 0, 0.2437, 0], ["H", "8j", 0.0841, 0.3121, 0.1629], ["Cl", "4i", 0.2442, 0, 0.5521]], "relaxed_in": "r²SCAN+U+rVV10 (U = 2.5 eV on Fe)", "starting_structure": "a measured one from the Crystallography Open Database", "slab": {"atoms": 72, "thickness_A": 21.7, "surface_cell": {"a": 3.63, "b": 11.35, "gamma": 76.3}}}, "ground_state": {"method": "r²SCAN+U+rVV10", "program": "dft", "energy_above_hull_meV_per_atom": 0, "magnetic_order": "antiferromagnetic"}, "notes_on_the_results": {"notes": ["A calculation of the band edges in HSE06 failed."]}, "run_times": {"this_property": ["The learned potential PET-OMat, first guess at the structure, which DFT may not use (18 atoms): 12 s on 4 vCPUs (AMD EPYC).", "The learned potential PET-OMat, screening and relaxations of candidate slabs, 5 runs: from 1.8 min (at most 96 atoms, 1 face) to 11 min (at most 96 atoms, 11 faces) on 16 vCPUs (AMD EPYC), summing to 24 min.", "r²SCAN+U+rVV10 relaxation in a fixed cell, 9 runs (spin-polarised): from 23 s (18 atoms, 60 k-points, 5 steps) to 8.7 min (108 atoms, 6 k-points, cell with vacuum, 7 steps) on 16 vCPUs (AMD EPYC), summing to 24 min.", "r²SCAN+U+rVV10 single point, 12 runs (spin-polarised): from 7 s (18 atoms, 63 k-points) to 2.3 min (108 atoms, 9 k-points, cell with vacuum) on 16 vCPUs (AMD EPYC), summing to 8.4 min.", "r²SCAN+U+rVV10 single point with band energies, 5 runs (spin-polarised): from 7 s (18 atoms, 45 k-points, bands at 1 k-point) to 2.9 min (108 atoms, 9 k-points, bands at 20 k-points, cell with vacuum) on 16 vCPUs (AMD EPYC), summing to 7.2 min.", "HSE06 single point with band energies, 2 runs (18 atoms, 45 k-points, bands at 3 k-points, spin-polarised): 28 to 30 s each on 16 vCPUs (AMD EPYC).", "PBEsol+U single point, 2 runs (18 atoms, 12 k-points, spin-polarised): 6 s each on 4 vCPUs (AMD EPYC).", "PBEsol+U search for the lowest filling of the orbitals (18 atoms, 12 k-points, spin-polarised, light settings): 12 s on 4 vCPUs (AMD EPYC).", "HSE06 single point, with its SCF unconverged, 6 runs (spin-polarised, cell with vacuum): from 2.1 min (36 atoms, 8 k-points) to 18 min (72 atoms, 4 k-points) on 16 vCPUs (AMD EPYC), summing to 46 min.", "Together these used 30 vCPU-hours.", "These runs were for 3 cuts of its faces together."]}}